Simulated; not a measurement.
{"series": "The ions of Ir(C4H6)X, in the gas", "what_changes": "the ligand X", "about": "These values are gathered from the members' own records, and the series may have further members that aren't given here. A pair of members is compared in the methods that have both. The methods disagree on it if two put it in opposite orders, each by more than any stated margin, and it's otherwise too close to tell if one is within that margin. Signs are counted likewise. A percentage is null where the mean size is within the margin. Agreement between methods doesn't show that they're right.", "quantities": [{"quantity": "the vertical ionisation energy, in eV", "methods_and_checks": ["Single points in PySCF, in a triple-zeta basis with diffuse functions (quadruple zeta for CCSD(T)), on ωB97X-D3(BJ) structures, with a shared spin–orbit shift and, unless the value is vertical, zero-point energy. A member may never have been made. The check that follows covers only the members that are marked as within it. On 24 measured vertical ionisation energies of transition metals' compounds (d⁰ and d¹⁰ halides and oxides, metallocenes and two carbonyls), ωB97M-V is off by a mean of 0.22 eV (2.3%), which passes the limit of 5% that was set beforehand, as do its trends."], "members": [{"member": "IrCp(C4H6) (X = Cp)", "ωB97M-V": 7.29, "PBE0-D3(BJ)": 7.22, "r²SCAN-D4": 7.15, "B2GP-PLYP-D3(BJ)": 7.34}, {"member": "Ir(MeCp)(C4H6) (X = MeCp, methylcyclopentadienyl)", "ωB97M-V": 7.21, "PBE0-D3(BJ)": 7.13, "r²SCAN-D4": 7.07, "B2GP-PLYP-D3(BJ)": 7.26}, {"member": "Ir(acac)(C4H6) (X = acac, acetylacetonato)", "ωB97M-V": 7.15, "PBE0-D3(BJ)": 7.11, "r²SCAN-D4": 7.1, "B2GP-PLYP-D3(BJ)": 7.36}], "agreement": {"margin": 0.05, "all methods": {"on_each_member's_sign": {"agree": 3, "disagree": 0}, "on_each_pair's_order": {"agree": 1, "disagree": 1, "too_close_to_tell": 1}}, "PBE0-D3(BJ) against ωB97M-V": {"on_each_member's_sign": {"agree": 3, "disagree": 0}, "on_each_pair's_order": {"agree": 2, "disagree": 0, "too_close_to_tell": 1}, "mean_difference": -0.0633, "mean_absolute_difference_as_percent_of_the_mean_size": 0.9, "mean_absolute_difference_in_changes_between_members_as_percent_of_their_mean_size": 28.6}, "r²SCAN-D4 against ωB97M-V": {"on_each_member's_sign": {"agree": 3, "disagree": 0}, "on_each_pair's_order": {"agree": 1, "disagree": 0, "too_close_to_tell": 2}, "mean_difference": -0.11, "mean_absolute_difference_as_percent_of_the_mean_size": 1.5, "mean_absolute_difference_in_changes_between_members_as_percent_of_their_mean_size": 64.3}, "B2GP-PLYP-D3(BJ) against ωB97M-V": {"on_each_member's_sign": {"agree": 3, "disagree": 0}, "on_each_pair's_order": {"agree": 1, "disagree": 1, "too_close_to_tell": 1}, "mean_difference": 0.103, "mean_absolute_difference_as_percent_of_the_mean_size": 1.4, "mean_absolute_difference_in_changes_between_members_as_percent_of_their_mean_size": 114.3}}}, {"quantity": "the adiabatic ionisation energy, in eV", "methods_and_checks": ["Single points in PySCF, in a triple-zeta basis with diffuse functions (quadruple zeta for CCSD(T)), on ωB97X-D3(BJ) structures, with a shared spin–orbit shift and, unless the value is vertical, zero-point energy. A member may never have been made. Each ion has the lowest form that any start reached. Other isomers weren't searched for, and may lie lower. The check that follows covers only the members that are marked as within it. On 23 measured adiabatic ionisation energies of transition metals' compounds (small oxides, carbonyls, Cp compounds and three monofluorides), ωB97M-V is off by a mean of 0.22 eV (2.9%), which passes the limit of 5% that was set beforehand, as do its trends."], "members": [{"member": "IrCp(C4H6) (X = Cp)", "ωB97M-V": 6.82, "PBE0-D3(BJ)": 6.78, "r²SCAN-D4": 6.73, "B2GP-PLYP-D3(BJ)": 6.86}, {"member": "Ir(MeCp)(C4H6) (X = MeCp, methylcyclopentadienyl)", "ωB97M-V": 6.73, "PBE0-D3(BJ)": 6.68, "r²SCAN-D4": 6.63, "B2GP-PLYP-D3(BJ)": 6.77}, {"member": "Ir(acac)(C4H6) (X = acac, acetylacetonato)", "ωB97M-V": 6.94, "PBE0-D3(BJ)": 6.93, "r²SCAN-D4": 6.89, "B2GP-PLYP-D3(BJ)": 7.19}], "agreement": {"margin": 0.05, "all methods": {"on_each_member's_sign": {"agree": 3, "disagree": 0}, "on_each_pair's_order": {"agree": 3, "disagree": 0}}, "PBE0-D3(BJ) against ωB97M-V": {"on_each_member's_sign": {"agree": 3, "disagree": 0}, "on_each_pair's_order": {"agree": 3, "disagree": 0}, "mean_difference": -0.0333, "mean_absolute_difference_as_percent_of_the_mean_size": 0.5, "mean_absolute_difference_in_changes_between_members_as_percent_of_their_mean_size": 19.0}, "r²SCAN-D4 against ωB97M-V": {"on_each_member's_sign": {"agree": 3, "disagree": 0}, "on_each_pair's_order": {"agree": 3, "disagree": 0}, "mean_difference": -0.08, "mean_absolute_difference_as_percent_of_the_mean_size": 1.2, "mean_absolute_difference_in_changes_between_members_as_percent_of_their_mean_size": 23.8}, "B2GP-PLYP-D3(BJ) against ωB97M-V": {"on_each_member's_sign": {"agree": 3, "disagree": 0}, "on_each_pair's_order": {"agree": 3, "disagree": 0}, "mean_difference": 0.11, "mean_absolute_difference_as_percent_of_the_mean_size": 1.6, "mean_absolute_difference_in_changes_between_members_as_percent_of_their_mean_size": 100.0}}}, {"quantity": "the adiabatic electron affinity, in eV", "methods_and_checks": ["Single points in PySCF, in a triple-zeta basis with diffuse functions (quadruple zeta for CCSD(T)), on ωB97X-D3(BJ) structures, with a shared spin–orbit shift and, unless the value is vertical, zero-point energy. A member may never have been made. Each ion has the lowest form that any start reached. Other isomers weren't searched for, and may lie lower. The check that follows covers only the members that are marked as within it. On 36 measured adiabatic electron affinities of transition metals' compounds (mostly oxides and carbonyls, with only two halides), ωB97M-V is off by a mean of 0.20 eV (9.8%), which passes the limit of 12% that was set beforehand, as do its trends."], "members": [{"member": "IrCp(C4H6) (X = Cp)", "note": "IrCp(C4H6)⁻ has 1 stretched or broken Ir–C bond (4.14 Å). So this value isn't comparable with an intact ion's. In ωB97M-V the anion lies above the neutral and a free electron, so it's at best metastable.", "ωB97M-V": -0.7, "PBE0-D3(BJ)": -0.73, "r²SCAN-D4": -0.58, "B2GP-PLYP-D3(BJ)": -0.8}, {"member": "Ir(MeCp)(C4H6) (X = MeCp, methylcyclopentadienyl)", "note": "Ir(MeCp)(C4H6)⁻ has 1 stretched or broken Ir–C bond (4.13 Å). So this value isn't comparable with an intact ion's. In ωB97M-V the anion lies above the neutral and a free electron, so it's at best metastable.", "ωB97M-V": -0.73, "PBE0-D3(BJ)": -0.76, "r²SCAN-D4": -0.61, "B2GP-PLYP-D3(BJ)": -0.83}, {"member": "Ir(acac)(C4H6) (X = acac, acetylacetonato)", "ωB97M-V": 0.12, "PBE0-D3(BJ)": 0.24, "r²SCAN-D4": 0.33, "B2GP-PLYP-D3(BJ)": 0.07}], "agreement": {"margin": 0.05, "all methods": {"on_each_member's_sign": {"agree": 3, "disagree": 0}, "on_each_pair's_order": {"agree": 2, "disagree": 0, "too_close_to_tell": 1}}, "PBE0-D3(BJ) against ωB97M-V": {"on_each_member's_sign": {"agree": 3, "disagree": 0}, "on_each_pair's_order": {"agree": 2, "disagree": 0, "too_close_to_tell": 1}, "mean_difference": 0.02, "mean_absolute_difference_as_percent_of_the_mean_size": 11.6, "mean_absolute_difference_in_changes_between_members_as_percent_of_their_mean_size": 17.6}, "r²SCAN-D4 against ωB97M-V": {"on_each_member's_sign": {"agree": 3, "disagree": 0}, "on_each_pair's_order": {"agree": 2, "disagree": 0, "too_close_to_tell": 1}, "mean_difference": 0.15, "mean_absolute_difference_as_percent_of_the_mean_size": 29.0, "mean_absolute_difference_in_changes_between_members_as_percent_of_their_mean_size": 10.6}, "B2GP-PLYP-D3(BJ) against ωB97M-V": {"on_each_member's_sign": {"agree": 3, "disagree": 0}, "on_each_pair's_order": {"agree": 2, "disagree": 0, "too_close_to_tell": 1}, "mean_difference": -0.0833, "mean_absolute_difference_as_percent_of_the_mean_size": 16.1, "mean_absolute_difference_in_changes_between_members_as_percent_of_their_mean_size": 5.9}}}, {"quantity": "the peak of the total cross section for ionisation by electrons, in Å²", "methods_and_checks": ["The binary-encounter-Bethe (BEB) model, on PySCF's Hartree–Fock orbitals with its threshold moved to DFT's ionisation energy, or on G₀W₀'s levels from ωB97X-D3(BJ). Both have core potentials beyond Ne. On 1 measured peak cross section of a transition metal's compound, BEB on Hartree–Fock's levels is off by 0.30 Å² (2.0%), but that is too few to judge."], "members": [{"member": "IrCp(C4H6) (X = Cp)", "BEB on Hartree–Fock's levels": 26.5, "BEB on G₀W₀'s levels": 31.3}, {"member": "Ir(MeCp)(C4H6) (X = MeCp, methylcyclopentadienyl)", "BEB on Hartree–Fock's levels": 29.1, "BEB on G₀W₀'s levels": 34.4}, {"member": "Ir(acac)(C4H6) (X = acac, acetylacetonato)", "BEB on Hartree–Fock's levels": 29.9, "BEB on G₀W₀'s levels": 35.3}], "agreement": {"BEB on G₀W₀'s levels against BEB on Hartree–Fock's levels": {"on_each_member's_sign": {"agree": 3, "disagree": 0}, "on_each_pair's_order": {"agree": 3, "disagree": 0}, "mean_difference": 5.17, "mean_absolute_difference_as_percent_of_the_mean_size": 18.1, "mean_absolute_difference_in_changes_between_members_as_percent_of_their_mean_size": 17.6}}}, {"quantity": "the mean static electronic polarisability, in Å³", "methods_and_checks": ["ωB97M-V without its VV10 term, in PySCF, with all electrons in x2c-TZVPPall and diffuse functions. The polarisability is the electronic part alone, from the dipole in small static fields. The check that follows covers only the members that are marked as within it. On 16 measured polarisabilities (of hydrides, halides, three metallocenes and OsO4), ωB97M-V is off by a mean of 0.31 Å³ (3.6%), which passes the limit of 6% that was set beforehand, as do its trends."], "members": [{"member": "IrCp(C4H6) (X = Cp)", "ωB97M-V": 19.5}, {"member": "Ir(MeCp)(C4H6) (X = MeCp, methylcyclopentadienyl)", "ωB97M-V": 21.3}, {"member": "Ir(acac)(C4H6) (X = acac, acetylacetonato)", "ωB97M-V": 23.0}]}]}